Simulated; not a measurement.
{"formula": "C18H18ClFeN", "space_group": "P-1", "property": "spin–orbit splittings at the band edges", "method": {"name": "r²SCAN with spin–orbit coupling", "program": "dft", "known_error": "In our tests on 11 semiconductors with no atom heavier than tellurium, r²SCAN's split-off energies were typically 5% under the measured ones (in Carrier and Wei, arXiv:cond-mat/0403409), while its gaps are usually too narrow, and its spin splittings have had only one test against measurement (Sakano et al., arXiv:1205.3005)."}, "notes": ["The bands, and so the gap, were made self-consistent with spin–orbit coupling, with no atom moved.", "The crystal has an inversion, which with time reversal keeps every level twofold, so no band's spins are split.", "Coordinates of k are in the reciprocal axes of the conventional cell.", "The remaining notes are on the crystal's structure and ground state.", "In a crystal of molecules, the gap in r²SCAN+rVV10 was typically 35 to 45% narrower than by G₀W₀ in our tests."], "values": {"r²SCAN_gap_without_the_coupling_eV": 3.11, "r²SCAN_gap_with_the_coupling_eV": 3.08, "valence_top_at": "zone-boundary point k = (0.5, 0, −0.5)", "conduction_bottom_at": "near k = (0.42, 0.25, −0.29)", "valence_spin_splitting_meV": 0, "valence_spin_splitting_coefficient_α_eV_Å": 0, "conduction_spin_splitting_meV": 0, "conduction_spin_splitting_coefficient_α_eV_Å": 0}, "structure": {"cell": {"a": 7.979, "b": 10.107, "c": 10.292, "alpha": 116.68, "beta": 90.22, "gamma": 107.57}, "sites": [["N", "2i", 0.2484, 0.323, 0.447], ["H", "2i", 0.0078, 0.7368, 0.9462], ["H", "2i", 0.0699, 0.4964, 0.8112], ["H", "2i", 0.0367, 0.7388, 0.4669], ["H", "2i", 0.0478, 0.3644, 0.3517], ["H", "2i", 0.0954, 0.0224, 0.6051], ["H", "2i", 0.1418, 0.2292, 0.2273], ["H", "2i", 0.196, 0.544, 0.0338], ["H", "2i", 0.2368, 0.2727, 0.8744], ["H", "2i", 0.2218, 0.6056, 0.5278], ["H", "2i", 0.2543, 0.1621, 0.5176], ["H", "2i", 0.2641, 0.4333, 0.3133], ["H", "2i", 0.2995, 0.9905, 0.1057], ["H", "2i", 0.3678, 0.9252, 0.4871], ["H", "2i", 0.4103, 0.1803, 0.4006], ["H", "2i", 0.4335, 0.3446, 0.6807], ["H", "2i", 0.467, 0.8076, 0.2178], ["H", "2i", 0.4676, 0.8177, 0.9776], ["H", "2i", 0.4755, 0.4304, 0.076], ["Fe", "2i", 0.12, 0.8085, 0.2352], ["C", "2i", 0.022, 0.8221, 0.0602], ["C", "2i", 0.0324, 0.0521, 0.7022], ["C", "2i", 0.0588, 0.5958, 0.2313], ["C", "2i", 0.1074, 0.1827, 0.845], ["C", "2i", 0.1151, 0.7206, 0.379], ["C", "2i", 0.1445, 0.0334, 0.2922], ["C", "2i", 0.1767, 0.9553, 0.1445], ["C", "2i", 0.1719, 0.3389, 0.3291], ["C", "2i", 0.1997, 0.6172, 0.1498], ["C", "2i", 0.2733, 0.1752, 0.4185], ["C", "2i", 0.2848, 0.5936, 0.613], ["C", "2i", 0.2908, 0.8196, 0.3891], ["C", "2i", 0.3109, 0.4511, 0.5833], ["C", "2i", 0.3412, 0.7202, 0.7534], ["C", "2i", 0.3432, 0.7562, 0.2472], ["C", "2i", 0.4004, 0.447, 0.6994], ["C", "2i", 0.425, 0.7162, 0.8694], ["C", "2i", 0.4542, 0.5766, 0.8381], ["Cl", "2i", 0.3026, 0.8926, 0.7847]], "relaxed_in": "r²SCAN+rVV10", "starting_structure": "a measured one from the Crystallography Open Database"}, "ground_state": {"method": "r²SCAN+rVV10", "program": "dft", "energy_above_hull_meV_per_atom": 211, "magnetic_order": "none"}, "notes_on_the_results": {"notes": ["Without the coupling, the valence edge at the zone-boundary point k = (0.5, 0, −0.5) has three levels within 40 meV. With it, the second pair of levels there lies 15 meV lower than the first, and the third 94 meV lower. The closest fit to one threefold level has a split-off energy of 81 meV. That doesn't count as a value, since without the coupling another level lies only 20 meV beyond them, and may be among those pairs.", "Without the coupling, the conduction edge isn't a threefold level that lies clear of the other bands, so it gets no split-off energy.", "The remaining notes are on the crystal's structure and ground state.", "Its volume ends 7% smaller than in the measured structure from which it began. The calculation leaves out thermal and zero-point expansion."]}, "run_times": {"this_property": ["r²SCAN single point, 2 runs (78 atoms): 7 s (18 k-points) and 39 s (64 k-points) on 16 vCPUs (AMD EPYC).", "r²SCAN single point with band energies, 3 runs (78 atoms, 18 k-points): from 16 s (bands at 52 k-points) to 54 s (bands at 65 k-points) on 16 vCPUs, summing to 86 s.", "r²SCAN+SOC single point with band energies (78 atoms, 18 k-points, with a search for the band edges over many further k-points): 67 s on 16 vCPUs (Intel Xeon).", "Together these used 53 vCPU-minutes."]}}